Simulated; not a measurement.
{"formula": "Pd3InSn2", "space_group": "Cmcm", "property": "plasma frequency and Fermi velocity", "method": {"name": "r²SCAN", "program": "The DFT code and BoltzTraP2 26.3.1", "known_error": "In our tests on 28 metals, its plasma frequencies missed the measured ones by 13% in the median and were mostly too high, most of all in the magnets Fe and FeSn, at 1.7 and 2.6 times the measured."}, "notes": ["BoltzTraP2 interpolated the bands from 7150 irreducible k-points. The sums over the Fermi surface are at 300 K, without spin–orbit coupling. The plasma frequency is Drude's, unscreened. All electrons are taken to have one mean free path λ, which isn't calculated. Correlations that make electrons heavier are left out."], "values": {"plasma_frequency_eV": 6.42, "rms_fermi_velocity_1e5_m_per_s": 8.43, "resistivity_times_mean_free_path_1e-16_ohm_m2": 11.2, "lowest_plasma_frequency_eV": 5.38, "highest_plasma_frequency_eV": 6.99, "resistivity_times_mean_free_path_along_best_axis_1e-16_ohm_m2": 9.66, "resistivity_times_mean_free_path_along_worst_axis_1e-16_ohm_m2": 14.4}, "structure": {"cell": {"a": 12.248, "b": 7.084, "c": 5.571}, "sites": [["Pd", "4a", 0, 0, 0], ["Pd", "8e", 0.3298, 0, 0], ["In", "4c", 0, 0.3379, 0.25], ["Sn", "8g", 0.1647, 0.8307, 0.25]], "relaxed_in": "r²SCAN", "starting_structure": "a calculated one from the Alexandria database"}, "ground_state": {"method": "r²SCAN", "program": "dft", "energy_above_hull_meV_per_atom": 31, "magnetic_order": "none"}, "notes_on_the_results": {"notes": ["The plasma frequency is 6.99 eV along b, 6.78 along a and 5.38 along c, with a root mean square of 6.42. On their own k-mesh, these sums have 0.45 states per eV and atom at the Fermi level.", "The resistivity times λ is 9.66 × 10⁻¹⁶ Ω m² along b, 10.4 along a and 14.4 along c, with a harmonic mean of 11.2."]}, "run_times": {"this_property": ["r²SCAN single point with band energies, 19 runs (12 atoms, 192 k-points): from 9 s (bands at 60 k-points) to 50 s (bands at 1,021 k-points) on 16 vCPUs (AMD EPYC), summing to 11 min.", "BoltzTraP2, band interpolation and Boltzmann transport, 5 runs (12 atoms, 7 bands): from 8 s (60 irreducible k-points) to 33 s (2,592 irreducible k-points) on 4 vCPUs (AMD EPYC), summing to 78 s.", "BoltzTraP2, band interpolation and Boltzmann transport (12 atoms, 7 bands, 7,150 irreducible k-points): 2.7 min on 32 vCPUs (Intel Xeon).", "Together these used 4.6 vCPU-hours."]}}